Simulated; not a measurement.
{"series": "on several surfaces: WF₆ dissociates at its bond to F", "what_changes": "the surface", "about": "These values are gathered from the members' own records, and the series may have further members that aren't given here. A pair of members is compared in the methods that have both. The methods disagree on it if two put it in opposite orders, each by more than any stated margin, and it's otherwise too close to tell if one is within that margin. Signs are counted likewise. A percentage is null where the mean size is within the margin. Agreement between methods doesn't show that they're right.", "quantities": [{"quantity": "the barrier from the lowest earlier minimum on the surface to the saddle, in eV"}, {"quantity": "the largest rise on the whole way from the reactants to the products, any desorption included, in eV"}, {"quantity": "the saddle's energy from the gas, in eV"}, {"quantity": "the adsorption energy, in eV", "methods_and_checks": [{"for": ["Mo(110), with half a layer of O in threefold hollows (2×1)", "Ru(0001), with a quarter layer of O in hcp hollows (2×2)", "W(110), with half a layer of O in threefold hollows (2×1)", "bare Al(111)", "bare Au(111)", "bare Ir(111)", "bare Pt(111)", "bare Rh(111)", "bare Ru(0001)", "bare Ta(110)", "bare TiN(100)", "bare W(110)"], "about": "Plane-wave PAW DFT on slabs in the DFT code, with no zero-point terms. A learned potential proposed the structures, r²SCAN+rVV10 converged them, and any other method is a single point on those. This sort of step missed our check against measurements. Against 10 barriers from the gas to the dissociation of H₂, CH₄ and NH₃ on elemental metals, derived from experiments, r²SCAN+rVV10 was off by 0.34 eV on average (55% of their mean size), and too low in 9. Of 24 differences over 0.3 eV between those cases, r²SCAN+rVV10 had the right sign in 24, and was off by 0.26 eV (35%) on average. Most of the references are for a rigid face, where ours relaxes. That of H₂ on Ru is on the way in from the gas, where ours is a later saddle. No precursor was checked. RPBE has no dispersion term, so can put a state that dispersion binds, as it does a large adsorbed molecule, far too high. The methods' agreement is therefore also counted without it."}, {"for": ["a free monolayer of MoS₂, with one top S in 16 missing", "bare AlN(10-10)", "bare GaAs(110)", "bare GaN(10-10)", "bare Ge(100), with buckled dimers (p(2×2))", "bare InAs(110)", "bare InP(110)", "bare MgO(100)", "bare monoclinic HfO₂(-111)", "bare monoclinic WO₃(001)", "bare wurtzite ZnO(10-10)"], "about": "Plane-wave PAW DFT on slabs in the DFT code, with no zero-point terms. A learned potential proposed the structures, r²SCAN+rVV10 converged them, and any other method is a single point on those. This sort of step missed our check against measurements. Against 2 measured activation energies of water's and methanol's sticking on Si(001), with zero-point terms added, r²SCAN+rVV10 was off by 0.45 eV on average (123% of their mean size), and too low in each. On the same structures the error was 0.27 eV (74%) in HSE06-D3(BJ), 0.33 eV (92%) in rev-vdW-DF2, 0.15 eV (40%) in RPBE. An apparent activation energy of sticking is only a rough measure of the saddle's energy from the gas. No precursor was checked. RPBE has no dispersion term, so can put a state that dispersion binds, as it does a large adsorbed molecule, far too high. The methods' agreement is therefore also counted without it."}, {"for": ["bare Pd(111)", "bare RuO₂(110)", "bare Ti(0001)"], "about": "Plane-wave PAW DFT on slabs in the DFT code, with no zero-point terms. A learned potential proposed the structures, r²SCAN+rVV10 converged them, and any other method is a single point on those. This sort of step missed our check against measurements. Against 10 barriers from the gas to the dissociation of H₂, CH₄ and NH₃ on elemental metals, derived from experiments, r²SCAN+rVV10 was off by 0.34 eV on average (55% of their mean size), and too low in 9. Of 24 differences over 0.3 eV between those cases, r²SCAN+rVV10 had the right sign in 24, and was off by 0.26 eV (35%) on average. Most of the references are for a rigid face, where ours relaxes. That of H₂ on Ru is on the way in from the gas, where ours is a later saddle. No precursor was checked. The methods' agreement is therefore also counted without them."}], "members": [{"member": "Mo(110), with half a layer of O in threefold hollows (2×1)", "note": "Its own record lists a doubt.", "r²SCAN+rVV10": -0.87, "rev-vdW-DF2": -0.41, "RPBE": 0.94}, {"member": "Ru(0001), with a quarter layer of O in hcp hollows (2×2)", "note": "Its own record lists a doubt. Its barrier is out of a deeper well, in which a bond has already changed.", "r²SCAN+rVV10": -0.93, "rev-vdW-DF2": -0.49, "RPBE": 0.54}, {"member": "W(110), with half a layer of O in threefold hollows (2×1)", "note": "Its own record lists a doubt.", "r²SCAN+rVV10": -0.76, "rev-vdW-DF2": -0.34, "RPBE": 0.64}, {"member": "a free monolayer of MoS₂, with one top S in 16 missing", "r²SCAN+rVV10": -0.33, "HSE06-D3(BJ)": -0.51, "rev-vdW-DF2": -0.26, "RPBE": 0.2}, {"member": "bare Al(111)", "note": "Its own record lists a doubt. Its path starts with one bond already parted, for which no saddle was located.", "r²SCAN+rVV10": -1.6, "rev-vdW-DF2": -1.23, "RPBE": -0.41}, {"member": "bare AlN(10-10)", "note": "Its own record lists a doubt.", "r²SCAN+rVV10": -4.04, "HSE06-D3(BJ)": -4.01, "rev-vdW-DF2": -3.51, "RPBE": -2.3}, {"member": "bare Au(111)", "note": "Its own record lists a doubt.", "r²SCAN+rVV10": -0.4, "rev-vdW-DF2": -0.24, "RPBE": 0.24}, {"member": "bare GaAs(110)", "r²SCAN+rVV10": -0.58, "HSE06-D3(BJ)": -0.61, "rev-vdW-DF2": -0.34, "RPBE": 0.64}, {"member": "bare GaN(10-10)", "note": "Its own record lists a doubt. Its path starts with one bond already parted, for which no saddle was located.", "r²SCAN+rVV10": -2.6, "HSE06-D3(BJ)": -2.56, "rev-vdW-DF2": -2.0, "RPBE": -0.74, "ωB97M-V": -2.65}, {"member": "bare Ge(100), with buckled dimers (p(2×2))", "note": "Its own record lists a doubt.", "r²SCAN+rVV10": -0.69, "HSE06-D3(BJ)": -0.59, "rev-vdW-DF2": -0.36, "RPBE": 0.77}, {"member": "bare InAs(110)", "r²SCAN+rVV10": -0.66, "HSE06-D3(BJ)": -0.68, "rev-vdW-DF2": -0.4, "RPBE": 0.5}, {"member": "bare InP(110)", "r²SCAN+rVV10": -0.86, "HSE06-D3(BJ)": -0.86, "rev-vdW-DF2": -0.57, "RPBE": 0.38}, {"member": "bare Ir(111)", "note": "Its own record lists a doubt.", "r²SCAN+rVV10": -0.45, "rev-vdW-DF2": -0.25, "RPBE": 0.34}, {"member": "bare MgO(100)", "note": "In its adsorbed state a bond of the surface's own has already changed.", "r²SCAN+rVV10": -2.3, "HSE06-D3(BJ)": -2.35, "rev-vdW-DF2": -1.77, "RPBE": -0.63, "ωB97M-V": -2.2}, {"member": "bare Pd(111)", "note": "Its own record lists a doubt.", "r²SCAN+rVV10": -0.57, "rev-vdW-DF2": -0.3, "RPBE": 0.39}, {"member": "bare Pt(111)", "note": "Its own record lists a doubt.", "r²SCAN+rVV10": -0.44, "rev-vdW-DF2": -0.25, "RPBE": 0.3}, {"member": "bare Rh(111)", "note": "Its own record lists a doubt.", "r²SCAN+rVV10": -0.7, "rev-vdW-DF2": -0.04, "RPBE": 1.44}, {"member": "bare Ru(0001)", "note": "Its own record lists a doubt. Its path starts with one bond already parted, for which no saddle was located.", "r²SCAN+rVV10": -1.29, "rev-vdW-DF2": -0.62, "RPBE": 0.94}, {"member": "bare RuO₂(110)", "note": "Its own record lists a doubt.", "r²SCAN+rVV10": -1.49, "rev-vdW-DF2": -1.08, "RPBE": 0.21}, {"member": "bare Ta(110)", "note": "Its own record lists a doubt.", "r²SCAN+rVV10": -3.08, "rev-vdW-DF2": -2.32, "RPBE": -0.98}, {"member": "bare Ti(0001)", "r²SCAN+rVV10": -2.56, "rev-vdW-DF2": -2.41, "RPBE": -1.46}, {"member": "bare TiN(100)", "note": "Its own record lists a doubt. The program warned of one of its states in rev-vdW-DF2 and RPBE.", "r²SCAN+rVV10": -3.66, "rev-vdW-DF2": -2.94, "RPBE": -1.33}, {"member": "bare W(110)", "note": "Its own record lists a doubt.", "r²SCAN+rVV10": -2.19, "rev-vdW-DF2": -1.66, "RPBE": -0.38}, {"member": "bare monoclinic HfO₂(-111)", "r²SCAN+rVV10": -2.7, "HSE06-D3(BJ)": -2.67, "rev-vdW-DF2": -2.11, "RPBE": -0.79, "ωB97M-V": -2.78}, {"member": "bare monoclinic WO₃(001)", "note": "Its own record lists a doubt.", "r²SCAN+rVV10": -0.68, "HSE06-D3(BJ)": -0.68, "rev-vdW-DF2": -0.45, "RPBE": 0.33, "ωB97M-V": -0.64}, {"member": "bare wurtzite ZnO(10-10)", "note": "In its adsorbed state a bond of the surface's own has already changed.", "r²SCAN+rVV10": -2.15, "HSE06-D3(BJ)": -2.06, "rev-vdW-DF2": -1.55, "RPBE": -0.45, "ωB97M-V": -2.26}], "agreement": {"margin": 0.03, "rev-vdW-DF2 against r²SCAN+rVV10": {"on_each_member's_sign": {"agree": 26, "disagree": 0}, "on_each_pair's_order": {"agree": 294, "disagree": 14, "too_close_to_tell": 17}, "mean_difference": 0.411, "mean_absolute_difference_as_percent_of_the_mean_size": 27.7, "mean_absolute_difference_in_changes_between_members_as_percent_of_their_mean_size": 19.0}, "HSE06-D3(BJ) against r²SCAN+rVV10": {"on_each_member's_sign": {"agree": 11, "disagree": 0}, "on_each_pair's_order": {"agree": 51, "disagree": 0, "too_close_to_tell": 4}, "mean_difference": 0.000909, "mean_absolute_difference_as_percent_of_the_mean_size": 3.2, "mean_absolute_difference_in_changes_between_members_as_percent_of_their_mean_size": 6.1}, "ωB97M-V against r²SCAN+rVV10": {"on_each_member's_sign": {"agree": 5, "disagree": 0}, "on_each_pair's_order": {"agree": 9, "disagree": 1}, "mean_difference": -0.02, "mean_absolute_difference_as_percent_of_the_mean_size": 3.6, "mean_absolute_difference_in_changes_between_members_as_percent_of_their_mean_size": 12.0}, "RPBE against r²SCAN+rVV10": {"on_each_member's_sign": {"agree": 10, "disagree": 16}, "on_each_pair's_order": {"agree": 229, "disagree": 80, "too_close_to_tell": 16}, "mean_difference": 1.46, "mean_absolute_difference_as_percent_of_the_mean_size": 98.3, "mean_absolute_difference_in_changes_between_members_as_percent_of_their_mean_size": 49.1}}}, {"quantity": "the reaction energy, in eV"}]}